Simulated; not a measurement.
{"formula": "NaAlMo2O8", "space_group": "C2/c", "property": "large polarons", "method": {"name": "r²SCAN, by Fröhlich's model and Feynman's solution of it, from the band masses, the Born charges and the vibrations at Γ", "program": "dft", "known_error": "In our tests on six simple semiconductors and halides, the electrons' coupling lay within 20% of the value that follows from measurements in five (listed by Devreese, arXiv:cond-mat/0004497) and was half of it in CuCl (whose measured phonon we took from memory), and holes, edges of d or f bands and compounds of Pb, Bi or Po weren't tested."}, "notes": ["Masses are in electron masses, at the polar phonons' energy from each band edge, and α is the Fröhlich coupling. The model leaves out short-range forces, which can trap a carrier whatever its α.", "Here k is in the reciprocal vectors of the cell that is given.", "The remaining notes are on the crystal's structure and ground state.", "In a wide-gap oxide of Ti, V, Nb, Ta, Mo or W, the gap in r²SCAN is typically 0 to 15% below the measured edge of absorption, by our tests."], "values": {"electron_frohlich_coupling": 6.25, "electron_polaron_binding_meV": null, "electron_polaron_mass_m_e": null, "hole_frohlich_coupling": 7.58, "hole_polaron_binding_meV": null, "hole_polaron_mass_m_e": null, "mean_longitudinal_polar_phonon_meV": 59}, "structure": {"cell": {"a": 9.636, "b": 5.238, "c": 13.313, "beta": 90.49}, "sites": [["Na", "4e", 0, 0.0755, 0.25], ["Al", "4a", 0, 0, 0], ["Mo", "8f", 0.1736, 0.4655, 0.6189], ["O", "8f", 0.0731, 0.1769, 0.6126], ["O", "8f", 0.0952, 0.3001, 0.0426], ["O", "8f", 0.1518, 0.0903, 0.4202], ["O", "8f", 0.171, 0.4172, 0.2396]], "relaxed_in": "r²SCAN", "starting_structure": "a measured one from the Crystallography Open Database"}, "ground_state": {"method": "r²SCAN", "program": "dft", "energy_above_hull_meV_per_atom": 0, "magnetic_order": "none"}, "notes_on_the_results": {"notes": ["ε∞ is 3.14 and ε₀ is 7.64, and 1/ε∞ − 1/ε₀, as a mean over directions, is 0.186. The longitudinal polar modes that screen most lie between 15 and 124 meV. One mean stands for them only roughly.", "Electrons, at the zone-boundary point k = (0.5, 0.5, −0.5): the conductivity mass is 4.2, and α uses ⟨√m⟩² = 4.0. Summed over the polar modes, α is 6.25, and with a mean phonon of 58 meV the length √(ħ/2mω) is 4.0 Å. The polaron is bound by 407 meV, and its mass is 47. With the band's anisotropy, the coupling adds to the polaron's mass, to first order, as α = 7.35 would in a round band. By direction and band, the masses run from about 2.3 to 16 or more, so one mass stands for them only roughly. The polaron's binding and mass count as no value, since so strongly coupled a carrier may well trap itself and hop, which a large polaron's model doesn't describe.", "Holes, at Γ: the conductivity mass is 6.5, and α uses ⟨√m⟩² = 6.0. Summed over the polar modes, α is 7.58, and with a mean phonon of 59 meV the length √(ħ/2mω) is 3.3 Å. The polaron is bound by 532 meV, and its mass is 160. The polaron's binding and mass count as no value, since so strongly coupled a carrier may well trap itself and hop, which a large polaron's model doesn't describe. Another valley at the zone-boundary point k = (0.5, 0.5, 0), 0.09 eV further from the gap, is left out.", "Each band within 0.12 eV of an edge is calculated out to 0.4 Å⁻¹ from it, and interpolated smoothly between the calculated directions. The conductivity mass is from the carriers' mean squared speed in those bands, by Boltzmann's weights. Their kT is set to two fifths of the phonons' energy, so that a parabolic band's current would be carried at that energy.", "For the coupling and the range of masses, a band is taken as a parabola in each direction, which understates α and the polaron's mass where it flattens further out. Where it doesn't reach the phonons' energy, the parabola is fitted where it comes nearest to that, and is rough. In the coupling, a split-off band counts by its Boltzmann factor at 300 K, or is left out if it's over 0.04 eV away and flat in some direction. A polaron's mass is the conductivity mass times the factor that Feynman's whole solution gives for the ellipsoid that best fits its band."]}, "run_times": {"this_property": ["r²SCAN DFPT Γ-point phonons, permittivity and Born charges with their ground state (24 atoms, 30 k-points, further k-points of its own for the field's response): 43 s on 16 vCPUs (AMD EPYC).", "r²SCAN single point with band energies, 4 runs (24 atoms, 30 k-points): from 7 s (bands at 22 k-points) to 27 s (bands at 189 k-points) on 16 vCPUs (AMD EPYC), summing to 60 s.", "r²SCAN single point with band energies (24 atoms, 30 k-points, bands at 1 k-point): 12 s on 4 vCPUs (AMD EPYC).", "Together these used 28 vCPU-minutes."]}}